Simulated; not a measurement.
{"formula": "Zn4OS3", "space_group": "P-43m", "property": "Seebeck coefficient against doping and temperature", "of": {"carriers": "holes"}, "method": {"name": "Boltzmann equation at a constant relaxation time, on r²SCAN's bands with spin–orbit coupling", "program": "The DFT code and BoltzTraP2 26.3.1", "known_error": "In our only tests with gaps over 1 eV in r²SCAN, on three oxides and TiCoSb, whose gaps reach 2.2 eV, it fell short of all 14 measured coefficients, typically by a third."}, "notes": ["BoltzTraP2 interpolated the bands from 84 k-points that symmetry leaves distinct, and misses further points near the edges by about 3 meV.", "Each mass is that of one parabolic band with as many holes and the same conductivity or Seebeck coefficient.", "While one sign of carrier conducts, the coefficient depends on how the relaxation time changes with energy, and not on its length. The second set of values has scattering in proportion to the density of states, which in doped crystals missed measurements by more, nearly always falling short, and sometimes had the wrong sign.", "Doping only moves the Fermi level in the static crystal's bands, which is crude at 10²¹ per cm³. Phonon drag and polarons are left out, and whether the crystal can be so doped or so heated isn't calculated.", "The remaining notes are on the crystal's structure and ground state.", "The gap of an oxide of Zn, Cd, In or tetravalent Sn in r²SCAN is often half the real one."], "caution": "Some of these results are doubtful; see the notes after them.", "values": {"net_doping_per_cm3": [1e+18, 1e+19, 1e+20, 1e+21], "seebeck_coefficient_microvolt_per_K": {"300 K": [618, 421, 234, 87], "600 K": [726, 528, 333, 158], "900 K": [788, 590, 393, 208]}, "seebeck_coefficient_with_scattering_by_density_of_states_microvolt_per_K": {"300 K": [536, 340, 167, 51], "600 K": [650, 452, 260, 96], "900 K": [702, 515, 319, 141]}, "conductivity_over_relaxation_time_1e18_per_ohm_m_s": {"300 K": [0.027, 0.27, 2.7, 27], "600 K": [0.027, 0.27, 2.7, 26], "900 K": [0.025, 0.25, 2.5, 25]}, "undoped_seebeck_coefficient_microvolt_per_K": {"900 K": -518}, "undoped_seebeck_coefficient_with_scattering_by_density_of_states_microvolt_per_K": {"900 K": -828}, "undoped_conductivity_over_relaxation_time_1e18_per_ohm_m_s": {"900 K": 0.00067}, "undoped_carriers_of_each_sign_per_cm3": {"900 K": 4800000000000000.0}, "fermi_level_below_the_valence_band_top_eV": {"300 K": [-0.11, -0.05, 0.02, 0.14], "600 K": [-0.29, -0.17, -0.05, 0.11], "900 K": [-0.49, -0.32, -0.13, 0.07]}, "conductivity_mass_in_electron_masses": {"300 K": [1.1, 1.1, 1.1, 1.0], "600 K": [1.1, 1.1, 1.1, 1.1], "900 K": [1.1, 1.1, 1.1, 1.1]}, "seebeck_mass_in_electron_masses": {"300 K": [2.6, 2.6, 2.8, 3.1], "600 K": [3.0, 3.0, 3.1, 3.3], "900 K": [3.3, 3.3, 3.3, 3.4]}, "highest_power_factor_over_relaxation_time_1e10_W_per_m_K2_s": {"300 K": 21, "600 K": 66, "900 K": 110}, "doping_at_that_power_factor_per_cm3": {"300 K": 7e+20, "600 K": 1e+21, "900 K": 1e+21}, "seebeck_coefficient_at_that_power_factor_microvolt_per_K": {"300 K": 102, "600 K": 158, "900 K": 208}, "gap_of_these_bands_eV": 1.52}, "structure": {"cell": {"a": 5.178}, "sites": [["Zn", "4e", 0.2276, 0.2276, 0.2276], ["O", "1a", 0, 0, 0], ["S", "3c", 0, 0.5, 0.5]], "relaxed_in": "r²SCAN", "starting_structure": "a calculated one from the Open Quantum Materials Database"}, "ground_state": {"method": "r²SCAN", "program": "dft", "energy_above_hull_meV_per_atom": 79, "magnetic_order": "none"}, "notes_on_the_results": {"notes": ["The bands have a gap of 1.52 eV, against a gap of 1.54 eV without spin–orbit coupling.", "Within 0.3 eV of their top, the valence bands have maxima at Γ (one valley, shared by 2 bands), at Γ (one valley, 0.04 eV lower) and at R (one valley, 0.11 eV lower). Valleys with a barrier of under 15 meV between them count as one.", "At 900 K and light doping, the undoped crystal's own electrons and holes shrink the second set's values, which then hang on the gap.", "The undoped values hang on the gap, and the coefficient above all on the assumption that electrons and holes have the same relaxation time. At 900 K they hold only for a perfect crystal, since a real one's defects can outnumber so few carriers. At 900 K the coefficient can be tens of μV/K off, since the sums count no state over 18 kT from the Fermi level. At 300 and 600 K the gap is too wide for the sums to give them.", "The highest power factor is sought among the dopings of 10¹⁷ to 10²¹ per cm³ that give the coefficient the carriers' own sign, and leave the Fermi level within 0.5 eV of the gap. At 600 and 900 K it is still rising at one of those limits."]}, "run_times": {"this_property": ["r²SCAN+SOC single point with band energies, 2 runs (8 atoms, 5×5×5 k-mesh): 13 s (bands at 20 k-points) and 17 s (bands at 22 k-points) on 4 vCPUs (AMD EPYC).", "r²SCAN+SOC single point with band energies (8 atoms, 5×5×5 k-mesh, bands at 66 k-points): 12 s on 16 vCPUs (Intel Xeon).", "BoltzTraP2, band interpolation and Boltzmann transport (8 atoms, 12 bands, 84 irreducible k-points): 6 s on 4 vCPUs (Intel Xeon).", "BoltzTraP2, band interpolation and search for valleys (8 atoms, 12 bands, 84 irreducible k-points): 3 s on 4 vCPUs (Intel Xeon).", "Together these used 5.8 vCPU-minutes."]}}